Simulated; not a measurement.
{"formula": "Ra2LuNpO6", "space_group": "Fm-3m", "property": "magnetic ground state among collinear orders", "method": {"name": "r²SCAN", "program": "dft", "known_error": "On compounds of Ce, Yb and the actinides in our tests, it told rightly whether a magnet has a net moment or is an antiferromagnet in 29 of 41, and gave moments to 30 of 43 that have no magnetic order."}, "notes": ["The moments are spins alone, and a site's is that within a sphere whose radius is about 0.4 of its atom's shortest bond.", "The values with spin–orbit coupling rest on a further run, with no atom moved and the spins started along c. All the others leave it out. A small change in an actinide's spin doesn't show that the coupling matters little.", "Nearly all the compounds of Ra from which the hull is built are copies of like elements' compounds, so a missing competing phase is likelier than usual.", "A partly filled 5f shell has several states in r²SCAN, and a calculation can end in one that is up to 0.1 eV per atom above the lowest, with another gap and another ranking of the magnetic orders.", "The moments on neptunium are the spins alone, without the orbital moment, which opposes the spin and is usually as large or larger. The real moments on neptunium, and their order, may be quite different, or they may vanish.", "r²SCAN puts the filled 5f levels of neptunium too high and the empty ones too low, so the real gap may be much wider than r²SCAN's, as it was by 1.5 to 2 eV in our tests of three dioxides.", "With spin–orbit coupling a gap in r²SCAN is usually too narrow, so it needn't be nearer the real one than the gap without."], "caution": "Some of these results are doubtful; see the notes after them.", "values": {"magnetic_order": "antiferromagnetic", "kind_of_order_is_decided_in_this_method": true, "net_moment_μB_per_formula_unit": 0.0, "site_moments_μB": {"Np": [1.82, -1.82], "O": [0.03, -0.03]}, "with_spin_orbit": {"sizes_of_spin_moments_μB": {"Np": 1.69}}, "without_it_on_the_same_k_points": {"sizes_of_spin_moments_μB": {"Np": 1.82}}, "list_of_orders_from_another_structure_or_filling": [{"order": "the ground state's order (spins opposed in half of the Np–Np pairs at 6.16 Å)", "energy_meV_per_magnetic_atom": -405}, {"order": "spins opposed in 2/3 of the Np–Np pairs at 6.16 Å", "energy_meV_per_magnetic_atom": -61}, {"order": "parallel spins", "energy_meV_per_magnetic_atom": 0}, {"order": "no moments", "energy_meV_per_magnetic_atom": 116}]}, "structure": {"cell": {"a": 8.717}, "sites": [["Ra", "8c", 0.25, 0.25, 0.25], ["Lu", "4a", 0, 0, 0], ["Np", "4b", 0.5, 0.5, 0.5], ["O", "24e", 0.2537, 0, 0]], "relaxed_in": "r²SCAN", "starting_structure": "a guess, made by putting other elements into another crystal's structure, with its cell estimated from like compounds, by learned potentials and a fit to DFT's volumes"}, "ground_state": {"method": "r²SCAN", "program": "dft", "energy_above_hull_meV_per_atom": 0}, "notes_on_the_results": {"notes": ["By their coarse meshes of k-points, the list's energies can be several meV off.", "Spins are opposed in half of the Np–Np pairs at 6.16 Å and in all at 8.72 Å. The spins form alternating (111) layers, 5.0 Å apart. With its spins parallel, the net moment is 2.00 μB per formula unit, which counts the spin outside the spheres too.", "This is the lowest state found from eight collinear starts. The list's distances and energies, per Np, are from rougher runs with fewer k-points, on the structure to which parallel spins first relaxed. With the two compared states relaxed and with the full k-points, this state lies 1.3 meV per Np below parallel spins. In the list, the states at −61 and 0 are metals.", "The starting structure's symmetry leaves electrons in a partly filled degenerate level, which this order's lower symmetry splits. Parallel spins weren't found with the same distortion, so the small difference between the two may hold more than a coupling of the spins.", "Spin–orbit coupling, which the search of orders leaves out, splits an f shell's levels by itself, so the real crystal may gain nothing by distorting.", "In its magnetic order, a distortion strains the crystal by up to 0.4% and shifts atoms by up to 0.01 Å, which is averaged out in the structure that is given.", "The list is from before parallel spins gained 409 meV per Np, so its differences hold much of that gain, and aren't couplings of the spins."]}}